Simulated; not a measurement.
{"formula": "EuHgSnS4", "space_group": "Ama2", "property": "electric field gradients and quadrupole couplings", "method": {"name": "r²SCAN+rVV10", "program": "dft", "known_error": "These runs use the DFT code's usual PAW data, as the ground state did."}, "notes": ["The gradients are for atoms at rest. Vzz is the tensor's principal value of largest size. A coupling is the size of eQVzz/h, for the isotope's tabulated quadrupole moment Q (Stone, IAEA, INDC(NDS)-0833, 2021). A site's number counts its element's sites in the structure's order.", "Spin–orbit coupling is left out, which can move the gradients at and beside Eu, Hg and Sn. In our tests it moved some heavy elements' by next to nothing, and Bi's in Bi₂Se₃ by over half.", "We haven't compared a gradient at Eu with measurement, so the known error doesn't cover it.", "We haven't compared a gradient at Hg with measurement, so the known error doesn't cover it.", "The gradients are those of the magnetic state, whose order, uneven filling of the orbitals or slight distortion can give a site a gradient or an asymmetry that the structure's symmetry forbids. Where it makes a site's atoms differ, the largest is given. An NQR line leaves out the hyperfine field of that order, which would split it.", "The remaining notes are on the crystal's structure and ground state.", "r²SCAN can make the volume of a compound of divalent Eu 5% too small.", "r²SCAN puts europium's filled 4f states too high, so the real gap may be much wider than r²SCAN's.", "The ground state's band edges weren't searched for again with spin–orbit coupling, so its gap with that may be too wide. The ground state's two gaps alone don't show whether spin–orbit coupling has inverted the bands.", "With spin–orbit coupling a gap in r²SCAN+rVV10 is usually too narrow, unless the bands are inverted, so it needn't be nearer the real one than the gap without.", "r²SCAN+rVV10 can choose the wrong magnetic order, or give one to a crystal that really has none."], "caution": "Some of these results are doubtful; see the notes after them.", "values": {"sites": {"Eu": {"Vzz_1e21_V_per_m2": -6.49, "asymmetry": 0.41, "isotope": "151Eu", "quadrupole_coupling_size_MHz": 142, "highest_NQR_line_MHz": 41.2}, "Hg": {"Vzz_1e21_V_per_m2": -28.4, "asymmetry": 0.68, "Vzz_axis": "towards a neighbouring S", "isotope": "201Hg", "quadrupole_coupling_size_MHz": 266, "highest_NQR_line_MHz": 143}, "Sn": {"Vzz_1e21_V_per_m2": -9.24, "asymmetry": 0.63}, "S1": {"Vzz_1e21_V_per_m2": -12.3, "asymmetry": 0.56, "isotope": "33S", "quadrupole_coupling_size_MHz": 20.6, "highest_NQR_line_MHz": 10.8}, "S2": {"Vzz_1e21_V_per_m2": 13.8, "asymmetry": 0.32, "isotope": "33S", "quadrupole_coupling_size_MHz": 23.1, "highest_NQR_line_MHz": 11.8}, "S3": {"Vzz_1e21_V_per_m2": 10.6, "asymmetry": 0.87, "isotope": "33S", "quadrupole_coupling_size_MHz": 17.9, "highest_NQR_line_MHz": 10.0}}}, "structure": {"cell": {"a": 10.251, "b": 10.302, "c": 6.617}, "sites": [["Eu", "4a", 0, 0, 0], ["Hg", "4b", 0.25, 0.176, 0.4616], ["Sn", "4b", 0.25, 0.2886, 0.9905], ["S", "4b", 0.25, 0.0832, 0.8024], ["S", "4b", 0.25, 0.4468, 0.7313], ["S", "8c", 0.0678, 0.2663, 0.2198]], "relaxed_in": "r²SCAN+rVV10", "starting_structure": "a calculated one from the Open Quantum Materials Database"}, "ground_state": {"method": "r²SCAN+rVV10", "program": "dft", "energy_above_hull_meV_per_atom": 62, "magnetic_order": "antiferromagnetic"}, "notes_on_the_results": {"notes": ["Where the asymmetry is near 1, Vzz's sign and axis say little."]}, "run_times": {"this_property": ["r²SCAN+rVV10 single point with electric field gradients (28 atoms, 72 k-points, spin-polarised): 1.9 min on 16 vCPUs (Intel Xeon)."]}}